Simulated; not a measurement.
{"formula": "K2Cr2TiS6", "space_group": "C2/m", "property": "refractive index and optical absorption", "method": {"name": "r²SCAN by independent particles, moved to HSE06's gap, without excitons, local fields, phonons or spin–orbit coupling", "program": "dft", "known_error": "We have no test on magnets, and in our tests on 54 other crystals with direct gaps over 1.2 eV, it missed the refractive index measured below the gap by 3% on average."}, "notes": ["In a magnet one shift for all transitions is crude, and those within an ion's own shell, which colour many such crystals, are missing. Its magnetic order, with its orbitals, has less symmetry than the given structure, and so adds to any difference between polarisations. Domains, or warmth, would average that part out.", "HSE06 can open a false gap in a magnetic chalcogenide, pnictide or intermetallic compound of V, Cr, Fe, Co or Ni that is really a metal, or make a real gap far too wide: in one of our tests three times the measured one.", "The onsets share the error of HSE06's gap. In our tests on 44 magnetic insulators of 3d metals, HSE06 missed the measured gap, mostly an edge of absorption, by 0.7 eV on average, and was usually too wide.", "The remaining notes are on the crystal's structure and ground state.", "r²SCAN can choose the wrong magnetic order, or give one to a crystal that really has none."], "caution": "The crystal's structure or ground state is in some doubt; see the notes after the results.", "structure": {"cell": {"a": 6.09, "b": 10.589, "c": 7.702, "beta": 105.32}, "sites": [["K", "4g", 0, 0.1654, 0], ["Cr", "4h", 0, 0.3321, 0.5], ["Ti", "2c", 0, 0, 0.5], ["S", "4i", 0.278, 0, 0.321], ["S", "8j", 0.2284, 0.1668, 0.6802]], "relaxed_in": "r²SCAN", "starting_structure": "a calculated one from the Alexandria database"}, "values": {"refractive_index_at_long_wavelengths": 2.65, "electronic_permittivity": 7.05, "refractive_index_at_589_nm": 3.82, "refractive_index_at_589_nm_by_polarisation": {"perpendicular to the ab plane": 2.52, "at 28° from a": 4.21, "at 28° from b": 4.73}, "birefringence_at_long_wavelengths": 0.484, "birefringence_at_589_nm": 2.202, "abbe_number": null, "onset_of_direct_absorption_at_1_per_μm_eV": 2.0, "onset_above_band_gap_eV": 0.13, "onset_of_direct_absorption_at_10_per_μm_eV": 2.09, "direct_absorption_at_589_nm_per_μm": 12, "efficiency_of_an_ideal_solar_cell_0.5_μm_thick_by_direct_absorption_percent": 21.4}, "ground_state": {"method": "r²SCAN", "program": "dft", "energy_above_hull_meV_per_atom": 0, "magnetic_order": "antiferromagnetic", "kind_of_order_is_decided_in_this_method": false}, "notes_on_the_results": {"notes": ["Every transition is moved up by 0.67 eV, which makes the least direct gap 1.87 eV, as in HSE06. That is also its band gap.", "The transition across r²SCAN's least direct gap is forbidden or nearly so: its Kane energy 2|p|²/m is under 0.01 eV. The first transition at that point whose mean Kane energy is 1 eV or more lies 0.22 eV higher.", "Some polarisation reaches 1 per μm at 1.98 eV, and at 2.45 eV all of them do, a spread of 0.47 eV. The first polarisation lies at 26° from a and the last nearly perpendicular to the ab plane, 88° apart.", "Up to 9 eV, the mean ε₂, smoothed by 0.1 eV, has peaks of 6.8 at 2.2 eV, 8.0 at 4.0 eV, 7.6 at 4.7 eV and 3.5 at 8.6 eV.", "Light of 589 nm lies above the direct gap, so the index there is the real part of a complex one, which we haven't tested and which can change fast with the wavelength. The mean index doesn't rise from 656 nm to 486, where it is 3.17 and 2.92, so it has no Abbe number.", "The mean indices, the absorption, its onsets and the efficiency are from n and k averaged over the three principal polarisations, whose permittivities are the eigenvalues of the complex tensor. The electronic permittivity is the mean of those eigenvalues in the static limit, and so needn't be the mean index squared. At 589 nm the three polarisations have indices of 2.52, 4.21 and 4.73, and coefficients 4πk/λ of 0.12, 19 and 17 per μm. The onsets that are given for single polarisations are for linear ones, which needn't be these. Where the polarisations differ much, a real film or powder can be far from their mean, depending on its grains' size and orientation.", "Sunlight (AM1.5G) offers 17.6 mA/cm² above the band gap of 1.87 eV, of which a film 500 nm thick on a mirror, with no reflection at its front, absorbs 14.8. With only the radiative loss of a perfect absorber with that gap, a film's efficiency would be 21.4%.", "The remaining notes are on the crystal's structure and ground state.", "In its magnetic order, a distortion shifts atoms by up to 0.01 Å, which is averaged out in the structure that is given.", "Without a U, the gap in r²SCAN of a compound with moments on an open d shell can be several times too narrow."]}, "run_times": {"this_property": ["HSE06 single point with band energies (22 atoms, 18 k-points, bands at 7 k-points, spin-polarised): 1.7 min on 16 vCPUs (Intel Xeon).", "r²SCAN single point with independent-particle optics (22 atoms, 90 k-points, 214 bands, k·p interpolation between the k-points, spin-polarised): 2.7 min on 16 vCPUs (Intel Xeon).", "r²SCAN single point with independent-particle optics (22 atoms, 90 k-points, 1 k-point for the optics, 62 empty bands, spin-polarised): 1.9 min on 16 vCPUs (Intel Xeon).", "Together these used 1.7 vCPU-hours."]}}